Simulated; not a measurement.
{"material": "LaSi₂ on AlGaAs₂(001)", "family": "semiconductors under one contact", "design": {"semiconductor": "AlGaAs2", "face": "(001)", "contact": "LaSi2"}, "name": "LaSi₂ on AlGaAs₂(001)", "semiconductor": "AlGaAs2", "semiconductor_face": "(001)", "contact": "LaSi2", "contact_structure": "ThSi₂ type", "contact_space_group": "I4_1/amd", "spin": "none, so any magnetic order is left out", "terminating_element": null, "segregated_element": null, "method": "Periodic cells of alternating semiconductor and contact, each with two interfaces and its own orientation of the contact, which takes the strain. The learned potential PET-MAD chose each cell's endings and arrangement. Our DFT code then relaxed all but the semiconductor's middle in r²SCAN (PAW, 480 eV). A barrier joins r²SCAN's Fermi level to the bulk's HSE06 band edges through the electrostatic potential in that middle, with spin–orbit coupling in the valence edge. It and the interface energy are means of the cell's two interfaces. The interface energy is against the bulk semiconductor and the strained contact, whose strain energy is the learned potential's, at the chemical potentials given, which are in the middle of any range that is left free, and against the pure element for any added atoms. That with no reservoir has each cell at the potentials that favour it least, of those that the two crystals allow with the difference between the two mixed elements held as given. A relaxation has settled once its forces are under 0.12 eV/Å and the next step promises under 0.03 eV, or once they are under 0.35 eV/Å and two steps have gained under 0.03 eV.", "check_against_measurements": {"summary": "The calculated electron barriers were compared with 84 published values, for cleanly laid metals and a few silicides on 16 semiconductors, and their difference between two semiconductors under one contact was 0.42 eV off (root mean square), or 0.38 eV without two partly finished cases. Diamond, SiC, GaN and ZnO were then set aside, as their barriers had been 0.6 to 1.2 eV off in separate checks of changing the contact, and on the other eleven it was 0.30 eV off, against 0.58 eV for predicting none, with barriers that were 0.16 eV too low on average, and nearly 0.4 eV on ZnS, ZnTe and CdTe. The difference between two contacts on one III–V crystal was worse than predicting none, and so was that between two nitrides or other such compounds on Si or Ge. On Ge, counting a later comparison, six of the seven contacts that were calculated under 0.35 eV measure 0.49 to 0.60. The ordered alloys, InAs, GaSb, AlSb, AlP, BP, BAs, BeTe, CdSe, the polar faces of CdS, compound contacts on any of these but Si and Ge, hole barriers, interface energies and the effect of changing the face are unchecked.", "properties": {"electron barrier": {"bar": "missed, with an error in a change of 0.42 eV, against a bar of 0.40 and 1.50 for predicting no change, once two partly finished cases are counted", "least_change_taken_as_resolved": "0.45 eV"}}, "failed": {"a barrier's change between two contacts on one III–V crystal": "an error in a change of 0.22 eV, against a bar of 0.40 and 0.17 for predicting no change", "a barrier's change between two nitrides or other such compounds on Si or Ge": "an error in a change of 0.36 eV, against a bar of 0.40 and 0.26 for predicting no change"}}, "notes": ["arsenic's chemical potential is against its layers as r²SCAN relaxed them, which lie much further apart than in grey arsenic", "every interface is clean and at 0 K; the search lets the outer 3 to 4 Å of each crystal mix, which for a reactive metal can take up most or all of the contact, as that may be only 11 Å thick", "the search is short and can miss the lowest arrangement, and the barriers have no image lowering or band bending", "the k-mesh is shifted to leave out the zone's centre, so states at a band's very edge aren't sampled; a negative barrier means that the Fermi level lies in the band, and its size is rough", "VASP supplied the band edges' small steps from the k-mesh to the true extrema, and the spin–orbit shift", "the two mixed elements' chemical potentials differ as the energies of formation of AlAs and GaAs do, or as nearly as the contact allows", "AlGaAs₂ is an ordered crystal, which stands for the alloy with equal parts", "a parent compound's calculated gap is 0.2 to 0.4 eV too narrow, so this crystal's is probably narrower than the real alloy's"], "caution": "Some of these results are doubtful; see the notes after them.", "electron_barrier_eV": 1.0, "hole_barrier_eV": 0.74, "hse06_band_gap_eV": 1.74, "interface_energy_J_per_m2": -0.01, "interface_energy_with_no_reservoir_J_per_m2": 0.89, "values_are": "means over the cells", "cells_without_a_result": 0, "barrier_standard_error_eV": 0.29, "barrier_standard_error_is": "from the difference between a cell's two interfaces", "chemical_potentials_against_the_elements_eV": {"Al": -0.79, "Ga": -0.45, "As": -0.45, "La": -1.06, "Si": -0.53}, "cells": [{"contact_face": "(001)", "contact_strains_percent": [2.6, 2.6], "area_angstrom2": 80.6, "formula": "Al20As46Ga20La26Si40", "electron_barrier_eV": 1.0, "hole_barrier_eV": 0.74, "interface_energy_J_per_m2": -0.01, "rough_electron_barriers_at_the_semiconductors_upper_and_lower_faces_from_the_field_in_its_middle_eV": [0.71, 1.29], "k_mesh": [4, 4, 1], "largest_force_eV_per_angstrom": 0.116, "relaxation_settled": true, "thickest_mixed_layer_angstrom": 2.6, "contact_atoms": 66, "contact_atoms_over_3.6_angstrom_from_the_semiconductors": 51, "structure_from_the_learned_potential": {"lattice_angstrom": [[4.015, 8.029, 0.0], [-8.029, 4.015, 0.0], [-3.508, -2.202, 44.275]], "species": ["Si", "Si", "Si", "Si", "Si", "Si", "Si", "Si", "La", "La", "La", "La", "As", "As", "As", "As", "As", "As", "Al", "Al", "Al", "Al", "Al", "As", "As", "As", "As", "As", "Ga", "Ga", "Ga", "Ga", "Ga", "As", "As", "As", "As", "As", "Al", "Al", "Al", "Al", "Al", "As", "As", "As", "As", "As", "Ga", "Ga", "Ga", "Ga", "Ga", "As", "As", "As", "As", "As", "Al", "Al", "Al", "Al", "Al", "As", "As", "As", "As", "As", "Ga", "Ga", "Ga", "Ga", "Ga", "As", "As", "As", "As", "As", "Al", "Al", "Al", "Al", "Al", "As", "As", "As", "As", "As", "Ga", "Ga", "La", "Ga", "Ga", "Ga", "La", "As", "As", "As", "As", "As", "La", "La", "La", "La", "Si", "Si", "Si", "Si", "Si", "Si", "Si", "Si", "La", "La", "La", "La", "Si", "Si", "Si", "Si", "Si", "Si", "Si", "Si", "La", "La", "La", "La", "Si", "Si", "Si", "Si", "Si", "Si", "Si", "Si", "La", "La", "La", "La", "Si", "Si", "Si", "Si", "Si", "Si", "Si", "Si", "La", "La", "La", "La"], "cartesian_positions_angstrom": [[-4.833, 8.866, -15.965], [-0.707, 6.949, -15.956], [-2.656, 2.832, -15.895], [-6.902, 4.894, -15.87], [-4.76, 3.811, -14.961], [-2.867, 7.927, -14.846], [1.278, 5.889, -14.819], [-0.734, 1.897, -14.691], [-1.719, 5.021, -13.766], [-5.614, 6.717, -13.634], [-3.907, 10.875, -13.57], [0.222, 8.867, -13.556], [-4.235, 3.862, -12.612], [-2.198, 8.001, -11.675], [2.187, 7.986, -11.43], [-6.361, 4.115, -11.386], [1.31, 4.068, -11.187], [-1.205, 3.988, -11.098], [-2.059, 9.927, -10.061], [-1.91, 6.158, -9.988], [-1.841, 1.885, -9.924], [1.912, 6.118, -9.899], [-6.142, 6.077, -9.828], [-4.001, 2.023, -8.664], [-3.992, 6.021, -8.626], [-4.031, 9.997, -8.558], [-0.026, 6.133, -8.419], [-0.006, 1.937, -8.332], [-4.014, 4.008, -7.189], [-4.01, 8.005, -7.135], [-0.003, 8.132, -7.074], [-0.015, 4.054, -7.058], [-3.992, 11.949, -7.026], [-5.975, 3.997, -5.665], [2.023, 4.016, -5.67], [2.005, 8.031, -5.644], [-2.043, 4.018, -5.675], [-2.021, 8.043, -5.665], [-2.007, 10.037, -4.256], [-6.022, 6.022, -4.256], [2.007, 6.022, -4.256], [-2.007, 2.007, -4.256], [-2.007, 6.022, -4.256], [0.0, 10.037, -2.844], [-4.015, 6.022, -2.844], [-4.015, 10.037, -2.844], [0.0, 2.007, -2.844], [0.0, 6.022, -2.844], [-4.015, 4.015, -1.422], [-4.015, 8.029, -1.422], [0.0, 0.0, -1.422], [0.0, 4.015, -1.422], [0.0, 8.029, -1.422], [-6.022, 4.015, 0.0], [2.007, 4.015, 0.0], [2.007, 8.029, 0.0], [-2.007, 4.015, 0.0], [-2.007, 8.029, 0.0], [-2.007, 10.037, 1.411], [-6.022, 6.022, 1.411], [2.007, 6.022, 1.411], [-2.007, 2.007, 1.411], [-2.007, 6.022, 1.411], [0.0, 10.037, 2.822], [-4.015, 6.022, 2.822], [-4.015, 10.037, 2.822], [0.0, 2.007, 2.822], [0.0, 6.022, 2.822], [-4.015, 4.015, 4.245], [-4.015, 8.029, 4.245], [0.0, 0.0, 4.245], [0.0, 4.015, 4.245], [0.0, 8.029, 4.245], [-6.039, 3.996, 5.67], [2.022, 4.019, 5.659], [2.006, 7.992, 5.696], [-1.993, 4.032, 5.672], [-2.014, 8.037, 5.711], [-5.983, 6.023, 7.03], [-2.047, 1.998, 7.038], [-1.976, 6.031, 7.11], [-2.066, 10.048, 7.119], [1.983, 5.976, 7.122], [0.046, 2.086, 8.433], [-4.062, 2.217, 8.503], [-4.021, 5.897, 8.549], [0.013, 5.939, 8.631], [-4.079, 9.917, 8.645], [0.103, 8.217, 9.725], [-7.807, 4.076, 9.815], [-1.98, 3.886, 10.126], [-4.082, 7.764, 10.15], [-5.252, 4.238, 10.3], [-6.504, 6.581, 10.62], [1.845, 5.952, 11.108], [2.154, 8.881, 11.151], [-1.707, 7.487, 11.212], [0.177, 3.606, 12.377], [-4.017, 4.611, 12.497], [-2.519, 9.26, 12.728], [-7.337, 4.166, 13.29], [-3.44, 1.723, 13.647], [-5.023, 7.579, 13.708], [-1.379, 5.772, 13.797], [1.842, 6.669, 14.555], [-0.353, 2.752, 14.732], [-4.351, 4.648, 14.903], [-2.22, 8.637, 15.015], [-4.259, 9.855, 15.805], [-6.359, 5.81, 15.843], [-0.054, 7.671, 15.847], [-2.281, 3.691, 15.897], [-5.304, 2.692, 17.073], [-1.246, 0.683, 16.96], [-3.298, 6.674, 17.1], [0.771, 4.709, 17.005], [-6.296, 5.691, 18.209], [-2.254, 3.682, 18.244], [-4.282, 9.727, 18.179], [-0.246, 7.711, 18.197], [-7.32, 3.699, 19.253], [-3.246, 1.668, 19.255], [-5.302, 7.72, 19.252], [-1.233, 5.692, 19.253], [-0.256, 2.684, 20.426], [-4.283, 4.694, 20.426], [1.752, 6.701, 20.414], [-2.273, 8.712, 20.404], [-7.289, 3.682, 21.589], [-3.268, 1.668, 21.589], [-5.275, 7.711, 21.59], [-1.252, 5.704, 21.589], [-1.266, 0.668, 22.632], [-5.276, 2.675, 22.626], [0.752, 4.701, 22.633], [-3.262, 6.71, 22.624], [-4.271, 9.708, 23.825], [-0.253, 7.701, 23.822], [-6.284, 5.697, 23.798], [-2.268, 3.691, 23.789], [-1.274, 0.674, 24.968], [-5.256, 2.674, 24.965], [0.737, 4.699, 24.969], [-3.256, 6.705, 24.961], [1.771, 6.683, 26.042], [-2.267, 8.704, 26.026], [-0.273, 2.689, 25.963], [-4.262, 4.711, 25.975], [-3.251, 1.685, 27.225], [-7.268, 3.704, 27.166], [-1.254, 5.699, 27.222], [-5.319, 7.651, 27.215]]}, "structure_relaxed_in_r2scan": {"lattice_angstrom": [[4.015, 8.029, 0.0], [-8.029, 4.015, 0.0], [-3.519, -2.143, 44.23]], "species": ["Si", "Si", "Si", "Si", "Si", "Si", "Si", "Si", "La", "La", "La", "La", "As", "As", "As", "As", "As", "As", "Al", "Al", "Al", "Al", "Al", "As", "As", "As", "As", "As", "Ga", "Ga", "Ga", "Ga", "Ga", "As", "As", "As", "As", "As", "Al", "Al", "Al", "Al", "Al", "As", "As", "As", "As", "As", "Ga", "Ga", "Ga", "Ga", "Ga", "As", "As", "As", "As", "As", "Al", "Al", "Al", "Al", "Al", "As", "As", "As", "As", "As", "Ga", "Ga", "Ga", "Ga", "Ga", "As", "As", "As", "As", "As", "Al", "Al", "Al", "Al", "Al", "As", "As", "As", "As", "As", "Ga", "Ga", "La", "Ga", "Ga", "Ga", "La", "As", "As", "As", "As", "As", "La", "La", "La", "La", "Si", "Si", "Si", "Si", "Si", "Si", "Si", "Si", "La", "La", "La", "La", "Si", "Si", "Si", "Si", "Si", "Si", "Si", "Si", "La", "La", "La", "La", "Si", "Si", "Si", "Si", "Si", "Si", "Si", "Si", "La", "La", "La", "La", "Si", "Si", "Si", "Si", "Si", "Si", "Si", "Si", "La", "La", "La", "La"], "cartesian_positions_angstrom": [[-4.802, 8.837, -15.906], [-0.723, 6.889, -15.941], [-2.697, 2.789, -15.872], [-6.858, 4.86, -15.837], [-4.801, 3.794, -15.019], [-2.803, 7.844, -14.932], [1.251, 5.85, -14.874], [-0.741, 1.846, -14.775], [-1.705, 4.932, -13.771], [-5.595, 6.723, -13.607], [-3.938, 10.869, -13.519], [0.184, 8.833, -13.548], [-4.3, 3.845, -12.664], [-2.271, 8.029, -11.65], [2.14, 7.996, -11.42], [-6.362, 4.099, -11.33], [1.308, 4.086, -11.166], [-1.193, 4.008, -11.057], [-2.054, 9.913, -10.037], [-1.91, 6.186, -9.983], [-1.848, 1.893, -9.917], [1.915, 6.13, -9.88], [-6.111, 6.094, -9.815], [-3.993, 2.032, -8.641], [-3.976, 6.026, -8.601], [-4.03, 10.006, -8.542], [-0.026, 6.14, -8.408], [0.002, 1.937, -8.338], [-4.009, 4.015, -7.172], [-4.01, 8.011, -7.123], [0.006, 8.135, -7.066], [-0.014, 4.053, -7.065], [-3.993, 11.954, -7.023], [-5.976, 3.999, -5.665], [2.018, 4.015, -5.672], [2.009, 8.034, -5.641], [-2.035, 4.017, -5.675], [-2.017, 8.044, -5.666], [-2.007, 10.037, -4.256], [-6.022, 6.022, -4.256], [2.007, 6.022, -4.256], [-2.007, 2.007, -4.256], [-2.007, 6.022, -4.256], [0.0, 10.037, -2.844], [-4.015, 6.022, -2.844], [-4.015, 10.037, -2.844], [0.0, 2.007, -2.844], [0.0, 6.022, -2.844], [-4.015, 4.015, -1.422], [-4.015, 8.029, -1.422], [0.0, 0.0, -1.422], [0.0, 4.015, -1.422], [0.0, 8.029, -1.422], [-6.022, 4.015, 0.0], [2.007, 4.015, 0.0], [2.007, 8.029, 0.0], [-2.007, 4.015, 0.0], [-2.007, 8.029, 0.0], [-2.007, 10.037, 1.411], [-6.022, 6.022, 1.411], [2.007, 6.022, 1.411], [-2.007, 2.007, 1.411], [-2.007, 6.022, 1.411], [0.0, 10.037, 2.822], [-4.015, 6.022, 2.822], [-4.015, 10.037, 2.822], [0.0, 2.007, 2.822], [0.0, 6.022, 2.822], [-4.015, 4.015, 4.245], [-4.015, 8.029, 4.245], [0.0, 0.0, 4.245], [0.0, 4.015, 4.245], [0.0, 8.029, 4.245], [-6.037, 4.005, 5.668], [2.018, 4.023, 5.649], [2.005, 7.979, 5.673], [-1.996, 4.035, 5.664], [-2.011, 8.051, 5.691], [-5.987, 6.033, 7.034], [-2.05, 1.985, 7.009], [-1.986, 6.048, 7.09], [-2.047, 10.052, 7.12], [1.985, 5.98, 7.115], [0.014, 2.147, 8.396], [-4.035, 2.245, 8.476], [-4.009, 5.92, 8.526], [0.007, 5.966, 8.609], [-4.072, 9.932, 8.614], [0.131, 8.264, 9.721], [-7.845, 4.116, 9.75], [-2.007, 3.913, 10.16], [-4.003, 7.782, 10.166], [-5.332, 4.332, 10.352], [-6.478, 6.674, 10.554], [1.82, 5.945, 11.059], [2.198, 8.868, 11.188], [-1.648, 7.434, 11.206], [0.198, 3.643, 12.295], [-4.112, 4.667, 12.582], [-2.404, 9.174, 12.801], [-7.363, 4.105, 13.434], [-3.381, 1.756, 13.722], [-5.059, 7.603, 13.748], [-1.381, 5.742, 13.84], [1.783, 6.68, 14.666], [-0.335, 2.717, 14.869], [-4.302, 4.682, 15.036], [-2.216, 8.655, 15.106], [-4.293, 9.828, 15.844], [-6.354, 5.775, 15.904], [-0.102, 7.681, 15.875], [-2.263, 3.682, 15.97], [-5.299, 2.712, 17.132], [-1.261, 0.686, 17.051], [-3.302, 6.665, 17.158], [0.752, 4.692, 17.06], [-6.289, 5.686, 18.264], [-2.274, 3.676, 18.313], [-4.283, 9.716, 18.218], [-0.257, 7.704, 18.236], [-7.32, 3.692, 19.28], [-3.269, 1.667, 19.291], [-5.303, 7.734, 19.275], [-1.241, 5.699, 19.284], [-0.262, 2.688, 20.459], [-4.281, 4.692, 20.463], [1.749, 6.704, 20.434], [-2.268, 8.712, 20.425], [-7.297, 3.684, 21.609], [-3.281, 1.665, 21.617], [-5.281, 7.717, 21.608], [-1.256, 5.708, 21.613], [-1.277, 0.674, 22.626], [-5.289, 2.671, 22.617], [0.744, 4.707, 22.629], [-3.269, 6.709, 22.612], [-4.281, 9.706, 23.805], [-0.266, 7.698, 23.811], [-6.289, 5.699, 23.783], [-2.271, 3.691, 23.774], [-1.275, 0.674, 24.956], [-5.266, 2.672, 24.953], [0.734, 4.698, 24.96], [-3.264, 6.709, 24.947], [1.753, 6.689, 26.016], [-2.28, 8.707, 25.994], [-0.274, 2.686, 25.958], [-4.273, 4.7, 25.938], [-3.246, 1.691, 27.162], [-7.26, 3.718, 27.114], [-1.268, 5.7, 27.17], [-5.319, 7.648, 27.152]]}}], "notes_on_the_results": {"notes": ["in cell 1 the two interfaces together are rich in the semiconductor's anions, as the search could choose among a face's endings and add atoms; a real contact with fewer to draw on could have another barrier", "in its cell the two crystals have mixed, so the interface isn't abrupt: the barrier there is that of the mixed layer found, and not of the contact's own crystal and face, and the interface energy includes the heat of that reaction, as far as this thin cell and short search let it go", "the search could add or remove atoms at the chemical potentials given, as if from a reservoir, and the interface energy includes what that gained; had the two crystals been their only source, with pure elements left over or the alloy's proportions shifted, the same cells would give 0.89 J/m², or less if those elements reacted in turn", "along (001) this ordered alloy is a stack of pure planes, and the search tried only three of each face's four endings, so which parent compound's layer meets the contact, and a surplus of up to a plane, may come from that limit or from only a slight preference"]}, "run_times": ["structure search with the learned potential PET-MAD (152 atoms): 1,016 s on 16 vCPUs (AMD EPYC).", "r²SCAN relaxation in our DFT code (152 atoms): 190 s on 16 vCPUs (AMD EPYC).", "r²SCAN single point in our DFT code (152 atoms): 308 s on 60 vCPUs (AMD EPYC)."]}